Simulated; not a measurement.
{"formula": "ErCu2PuO2S2", "space_group": "P4mm", "property": "relaxed structure and formation energy", "method": {"name": "r²SCAN", "program": "our DFT code", "known_error": "On compounds of Pa to Cm in our tests, with or without rVV10, it missed over 50 measured formation enthalpies by 0.07 to 0.08 eV per atom and 147 volumes by 2.2% on average."}, "notes": ["A learned potential took the relaxation's first steps, and DFT finished it. No distortion of lower symmetry was looked for, except any that an order of spins or orbitals brings, so the crystal may be unstable against one.", "The hull is built from a list of measured and predicted phases of these elements, in the same method. Most of those were relaxed by a learned potential and then loosely by DFT, which in a few left the potential's cell as it was.", "The density takes Pu's mass number as 244.", "A label such as S1 counts that element's sites, in the structure's order.", "Our list of phases has no other structure of this formula, so none was compared.", "Er is calculated as trivalent, with its 4f electrons held in the core, so their moment and levels are left out. Its PAW file is pslibrary's, regenerated with an added f projector that was set by agreement with VASP.", "A partly filled 5f shell has several states in r²SCAN, and a calculation can end in one that is up to 0.1 eV per atom above the lowest, with another gap and another ranking of the magnetic orders.", "The moments on plutonium are the spins alone, without the orbital moment, which opposes the spin and is usually as large or larger. The real moments on plutonium, and their order, may be quite different, or they may vanish. With five 5f electrons plutonium's real moment is about 1 μB at most, and with six it is zero, so a larger spin here doesn't mean a larger real moment.", "Plutonium has no stable isotope, so this crystal is radioactive.", "r²SCAN can choose the wrong magnetic order, or give one to a crystal that really has none."], "caution": "Some of these results are doubtful; see the notes after them.", "values": {"formation_energy_eV_per_atom": -2.148, "energy_above_hull_meV_per_atom": 52, "band_gap_eV": 0.14, "density_g_per_cm3": 8.62, "volume_Å3_per_atom": 15.27, "magnetic_order_without_4f_moments": "ferromagnetic", "kind_of_order_is_decided_in_this_method": false, "net_moment_without_4f_moments_μB_per_formula_unit": 5.0, "dimensions_of_bonding": 3, "is_polar": true, "nearest_neighbours_Å": {"Er–O": 2.2, "Pu–O": 2.31, "Cu–S": 2.39}, "neighbours": {"Er": "4 O at 2.20 Å and 4 S at 3.13 Å", "Cu": "4 S (2 at 2.39 and 2 at 2.40 Å) and 4 Cu at 2.70 Å [CuS₄ tetrahedron]", "Pu": "4 O at 2.31 Å and 4 S at 3.10 Å", "O": "2 Er at 2.20 Å and 2 Pu at 2.31 Å", "S1": "4 Cu at 2.40 Å and 4 Pu at 3.10 Å", "S2": "4 Cu at 2.39 Å and 4 Er at 3.13 Å"}, "shortest_distances_of_other_pairs_Å": {"Cu–Pu": 3.54, "Er–Cu": 3.56, "Er–Pu": 3.61, "Er–Er": 3.82, "Pu–Pu": 3.82}, "lowest_mixture_of_other_formulas": [{"formula": "Cu3Pu4O4S4", "space_group": "I-42m", "share_of_atoms": 0.469, "formation_energy_eV_per_atom": -2.22, "structure_is_by_analogy": true}, {"formula": "Er2O2S", "space_group": "P-3m1", "share_of_atoms": 0.312, "formation_energy_eV_per_atom": -3.576, "structure_is_from": "the Materials Project"}, {"formula": "Cu3S2", "space_group": "P-42_1m", "share_of_atoms": 0.156, "formation_energy_eV_per_atom": -0.267, "structure_is_by_analogy": true}, {"formula": "Cu", "share_of_atoms": 0.062}], "energy_above_that_mixture_meV_per_atom": 52}, "structure": {"cell": {"a": 3.819, "c": 8.38}, "sites": [["Er", "1a", 0, 0, 0], ["Cu", "2c", 0.5, 0, 0.3591], ["Pu", "1b", 0.5, 0.5, 0.7147], ["O", "2c", 0.5, 0, 0.8698], ["S", "1a", 0, 0, 0.5323], ["S", "1b", 0.5, 0.5, 0.1884]], "relaxed_in": "r²SCAN", "before_relaxation": {"source": "a calculated one from the Open Quantum Materials Database", "space_group": "P4mm", "cell": {"a": 3.847, "c": 8.402}, "sites": [["Er", "1a", 0, 0, 0], ["Cu", "2c", 0.5, 0, 0.3544], ["Pu", "1b", 0.5, 0.5, 0.7126], ["O", "2c", 0.5, 0, 0.8718], ["S", "1a", 0, 0, 0.5317], ["S", "1b", 0.5, 0.5, 0.1896]]}}, "notes_on_the_results": {"notes": ["Another state ties with parallel spins, which are shown by convention.", "Through its 4 O and 4 S, Er shares faces with 4 Er, edges with 4 Cu and 4 Pu, and corners with 4 Er and 8 Cu. Through its 4 S, Cu shares edges with 2 Er, 4 Cu and 2 Pu, and corners with 4 Er, 4 Cu (Cu–S–Cu 106°) and 4 Pu. Through its 4 O and 4 S, Pu shares faces with 4 Pu, edges with 4 Er and 4 Cu, and corners with 8 Cu and 4 Pu.", "The formation energy is relative to hcp Er (with weak ferromagnetic 5d moments in r²SCAN; another order or stacking of that metal may lie slightly lower), fcc Cu, distorted δ-Pu (not its usual form, antiferromagnetic in r²SCAN, unlike the real metal), O₂ molecules and orthorhombic S₈.", "Formation energies here have false steps from one lanthanide to the next. In our tests against measurement, and relative to La₂O₃, the sesquioxides in plain r²SCAN are bound too weakly by 0.4 eV for each Pr, 0.25 for Nd and 0.1 for Sm, and too strongly for Tb to Tm. The steps are smaller in alloys. The energy above the hull mostly cancels these steps. r²SCAN binds monovalent Cu in oxides too weakly against divalent Cu and the metal, by about 0.1 eV for each Cu atom in our test against measurement. So it makes Cu₂O unstable against CuO and Cu, though the real one is stable. These calculations overstate the lanthanides' contraction. In our r²SCAN tests against measured cells, insulators' volumes were typically 2% too large with Pr or Nd and 1 to 2% too small with Dy to Tm, against 0.5% too large with Y, La or Lu.", "The magnetic order is undecided, since the lowest states are too close to rank with confidence.", "The gap depends on the order: in r²SCAN and on the same k-points, another state, with opposed spins and no net moment, has a gap that is 0.11 eV wider.", "A distortion to a lower symmetry strains the crystal by up to 0.2% and shifts atoms by up to 0.02 Å, which is averaged out in the structure that is given. Before that averaging, Pu has 4 O (1 at 2.29, 2 at 2.31 and 1 at 2.33 Å).", "Whether the band gap is direct is left open, since the calculated cell, of 32 atoms, is nearly 4 copies of a smaller one, whose bands it folds together. r²SCAN puts the filled 5f levels of plutonium too high and the empty ones too low, so the real gap may be much wider than r²SCAN's.", "A further run with spin–orbit coupling isn't counted, since we couldn't show that it has the same state of the electrons.", "The bands are those of the cell of 32 atoms that gives the energy. It is made of copies or near copies of a smaller one, of 8 atoms, but a fresh run in that ended 7.9 meV per atom higher, with no gap on its own k-mesh. Such a difference can come from another state of the electrons, from a slight distortion that is lost, or from the k-mesh.", "A further start on the same structure and k-points, with our DFT code's light search for a lower state, ended at the same energy. That search tries few states, and is no full test of this one's stability, so there may be a lower one, with other bands."]}, "run_times": {"relaxation_and_ground_state": ["The learned potential PET-OMat, first guess at the structure, which DFT may not use (8 atoms): 10 s on 4 vCPUs (AMD EPYC).", "Our DFT code, r²SCAN single point, 7 runs (spin-polarised): from 34 s (8 atoms, 72 k-points) to 2.1 min (8 atoms, 726 k-points) on 4 vCPUs (Intel Xeon), summing to 10 min.", "Our DFT code, r²SCAN single point, 9 runs (spin-polarised): from 22 s (16 atoms, 200 k-points, light settings) to 6.5 min (32 atoms, 96 k-points, light settings) on 16 vCPUs (Intel Xeon), summing to 20 min.", "Our DFT code, r²SCAN relaxation, 3 runs (spin-polarised): from 80 s (8 atoms, 294 k-points, 9 steps) to 20 min (32 atoms, 84 k-points, 6 steps) on 16 vCPUs (Intel Xeon), summing to 36 min.", "Our DFT code, r²SCAN single point with band energies, 2 runs (32 atoms, 84 k-points, spin-polarised): 5.4 min (bands at 21 k-points) and 9.3 min (bands at 87 k-points) on 16 vCPUs (Intel Xeon).", "Our DFT code, r²SCAN single point with a light search for a lower state (32 atoms, 84 k-points, spin-polarised): 27 min on 32 vCPUs (Intel Xeon)."]}}